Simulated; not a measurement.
{"fragment": "RuF5", "formula": "RuF5", "covered_by": "Zn*, 16 in the cell, or 15.7 a nm²", "face": "Ru(0001)", "about": "Part of a network of reactions for the thermal atomic layer deposition of Ru on itself. The slab was cut from the crystal at rev-vdW-DF2's lattice (a = 2.711, c = 4.276 Å), and is 6.4 Å thick, with its lowest 50% of atoms held. In rev-vdW-DF2's tests of this slab with Cl, CO and an adatom, a finer k-mesh than the energies' moved an energy of adsorption by up to 0.01 eV (0.5%), a wider cell (where the site was the same) by 0.01 eV (0.6%), and more held layers by 0.07 eV (3.3%), where the percentages are of those energies' mean size.", "method": "Plane-wave PAW DFT in our DFT code. rev-vdW-DF2 made the structures and vibrations, from starts that learned potentials proposed, and r²SCAN+rVV10, optB88-vdW and RPBE are single points on those structures. optB88-vdW is close kin to rev-vdW-DF2, so their agreement shows little. RPBE has no dispersion, so it binds large fragments too weakly, to the slab and to each other. A star marks what is adsorbed. Energies are electronic, with no zero-point energy unless they say so. PET-MAD ran with D3 dispersion. The slab is Ru64, with its lowest 32 atoms held, in a cell of 1.02 nm² by 25 Å, with a dipole correction. Its k-mesh is 2×2 shifted for structures and 3×3 shifted for energies, which are extrapolated from a Gaussian smearing of 0.2 eV. Each energy had a search for lower electronic states. rev-vdW-DF2's also tested for a magnet, and the other methods have spin only where it found one. In a bond or a structure the slab's atoms are marked (s) and the layer's (l), and z is from the slab's highest atom under the layer alone. Atoms count as bonded within 1.22 times the sum of their covalent radii plus 0.1 Å, and hollows of different stacking aren't told apart. Wavenumbers are with the slab held still, so by the reduced mass the stretch of a bond to one of its atoms is too low, by up to about half where that atom is much the lighter. The layer is held still too, so the stretch of a heavy atom's bond to one of its light atoms can be several times too low. The layer serves as the surface. Its atoms stay near their places in the lowest arrangement found in which all touch the slab, and none of the slab's moves by over about 1.8 Å. Each energy is taken against that layer alone. Whatever the equation names is added to the whole layer. Whether such a layer would form, or last at a process's temperature, isn't tested here.", "the_layer_alone_in_rev-vdW-DF2": {"copies_by_their_bonds": {"Zn to 3 Ru": 16}, "contacts_of_bonding_length_between_copies": {"Zn–Zn": 48}}, "known_errors": ["Against 9 binding energies of H, O and small molecules on Ru, Rh and Ir, derived from measurements, the mean absolute error was 0.33 eV (29% of the mean size) in rev-vdW-DF2, 0.49 (43%) in r²SCAN+rVV10, 0.33 (29%) in optB88-vdW and 0.29 (25%) in RPBE. In rev-vdW-DF2, all of them were too strong. RPBE's error is mostly that of NH₃ and two alkanes, which it binds too weakly or not at all. In rev-vdW-DF2, 7 differences between them of over 0.2 eV (0.61 on average) were 25% off, and 100% had the right sign. So rev-vdW-DF2 missed our pass mark (0.2 eV and 25%, with differences under 50% off and 85% right in sign). Trends between faces are barely tested. No measured case had a halogen, a precursor or a large ligand, or was on Mo or a compound.", "In all 26 whole reactions that were checked against tabulated enthalpies (of metal halides, carbonyls and RuO₄), all four methods put the way from the gaseous precursor to the film too far uphill, by a mean 1.6 to 1.9 eV a molecule (47% to 57% of the mean size). Their spread doesn't show this error, and how it's shared among the steps is unknown.", "That check is of clean faces. Among spectators only two values were checked, water's binding among O on Ru and CO's barrier to burning among O on Rh (with 0.44 of a layer, against the measured 0.5), and the mean absolute error was 0.18 eV (20% of the mean size) in rev-vdW-DF2, 0.33 (37%) in r²SCAN+rVV10, 0.18 (21%) in optB88-vdW and 0.27 (30%) in RPBE. These are too few for a pass.", "A lower arrangement may exist. A fragment that is no step's reactant has seldom had such a start.", "Of 161 random states and tops on covered faces, a search twice as long from another seed found one lower by over 0.1 eV for 29 (18%), by 1.12 eV at most, and only a higher one for 25. It found one for 1 of the 2 that had none.", "In 14 random cases with no spin in the narrower cells, VASP's r²SCAN+rVV10 gave the saddles' heights over their two ends within 0.008 eV of this program's on average (1.0% of their mean size), and 0.04 eV at worst."], "search": "The learned potential PET-MAD relaxed 112 starts, and then 96 changes to the lowest. The starts brought the free molecule down onto the layer, and as that could bond its centre to the surface, 72 more were docked. Another learned potential relaxed the lowest again, with more starts. DFT relaxed 5 of the proposed structures.", "reaction": "RuF5(g) → RuF5*", "its_energy_eV": {"covered": {"rev-vdW-DF2": -2.86, "r²SCAN+rVV10": -3.39, "optB88-vdW": -3.06, "RPBE": -1.39, "range": "2.00 eV, 75% of their mean size (0.53 eV without RPBE)", "signs": "agree"}, "clean": {"rev-vdW-DF2": -4.43, "r²SCAN+rVV10": -4.91, "optB88-vdW": -4.51, "RPBE": -2.82}}, "rise_from_the_clean_face_eV": {"rev-vdW-DF2": 1.57, "r²SCAN+rVV10": 1.53, "optB88-vdW": 1.45, "RPBE": 1.43, "range": "0.14 eV, 9% of their mean size (0.12 eV without RPBE)", "signs": "agree"}, "in_rev-vdW-DF2": {"bonded": "Ru to 1 Zn; F to 1 Zn (×4)", "bonded_on_the_clean_face": "Ru to 3 Ru; F to 1 Ru (×4)", "bonds_to_the_slab_Å": {"Ru1–Zn(l)": [2.4], "F3–Zn(l)": [2.08], "F4–Zn(l)": [2.08], "F5–Zn(l)": [2.11], "F6–Zn(l)": [2.11]}, "own_bonds_Å": {"Ru1–F2": 1.86, "Ru1–F3": 2.22, "Ru1–F4": 2.22, "Ru1–F5": 1.98, "Ru1–F6": 1.98}, "bader_charge_e": -1.84, "bader_charges_e": {"Ru1": 1.35, "F2": -0.51, "F3": -0.7, "F4": -0.7, "F5": -0.64, "F6": -0.64}, "work_function_eV": {"the_layer_alone": 4.74, "with_it": 5.87}, "wavenumbers_cm-1": "31 51 62 87 142 151 164 187 201 222 229 239 249 309 313 438 461 617", "structure_Å": "Ru1 0.00 0.00 4.30; F2 0.00 -1.26 5.67; F3 -1.75 -1.29 3.82; F4 1.75 -1.28 3.82; F5 -1.35 1.44 4.28; F6 1.35 1.45 4.28; Zn(l) 0.00 -0.51 1.96; Zn(l) -2.80 -0.52 2.20; Zn(l) 2.80 -0.52 2.20; Zn(l) -1.41 1.88 2.21; Zn(l) 1.41 1.88 2.21"}, "doubts": ["Some of these results are doubtful; see the notes after them."], "notes_on_the_results": {"doubts": ["In rev-vdW-DF2 3 of 5 starts of RuF5* didn't stay as they were. The lowest of those became RuF4* + F*, 0.92 eV below the given state, which may be short-lived.", "On PET-MAD 14 of 112 starts of RuF5* broke up, so it may split as it lands. Its state is only the lowest that stayed whole."]}, "run_times": ["a search for a fragment's layers with the learned potential PET-MAD (82 atoms): 614 s on 16 vCPUs (AMD EPYC).", "anneals by molecular dynamics, and relaxations with a learned potential, and not DFT (80 atoms): 106 s on one shared H100.", "relaxations with a learned potential, and not DFT, 2 runs (80 to 86 atoms): 1 to 31 s each on one shared H100.", "rev-vdW-DF2 relaxation of a slab in our DFT code, 8 runs (80 to 86 atoms): 33 to 849 s each on 16 vCPUs (AMD EPYC, Intel Xeon).", "rev-vdW-DF2 single point on a slab in our DFT code, with a search for lower electronic states, 4 runs (80 to 86 atoms): 26 to 571 s each on 16 vCPUs (AMD EPYC, Intel Xeon).", "a search for a fragment's poses with the learned potential PET-MAD (86 atoms): 1,324 s on 16 vCPUs (Intel Xeon).", "r²SCAN+rVV10 single point on a slab in our DFT code, with a search for lower electronic states, 2 runs (80 to 86 atoms): 198 to 279 s each on 16 vCPUs (Intel Xeon).", "optB88-vdW single point on a slab in our DFT code, with a search for lower electronic states, 2 runs (80 to 86 atoms): 58 to 327 s each on 16 vCPUs (AMD EPYC, Intel Xeon).", "RPBE single point on a slab in our DFT code, with a search for lower electronic states, 2 runs (80 to 86 atoms): 69 to 85 s each on 16 vCPUs (Intel Xeon).", "rev-vdW-DF2 force constants of an adsorbate by finite differences in our DFT code (86 atoms): 468 s on 16 vCPUs (AMD EPYC)."]}